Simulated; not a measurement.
{"title": "Zn in place of In, by its depth in InAs(110)", "sort": "surface segregation", "process": "epitaxy on InAs from the vapour, or its doping, pretreatment or contamination", "equation": "Zn (deep) + In (shallow) → Zn (shallow) + In (deep)", "surface": "InAs(110): unreconstructed, and the face of cleavage rather than the usual one of growth. It is clean.", "series": [{"series": "surface segregation, as the crystal changes (dopant: Zn; its sublattice: cation sites; face: (110); cover: none)", "what_changes": "the crystal", "here": "InAs"}, {"series": "surface segregation, as the dopant changes (its sublattice: cation sites; crystal: InAs; face: (110); cover: none)", "what_changes": "the dopant", "here": "Zn"}, {"series": "surface segregation, as the face changes (dopant: Zn; its sublattice: cation sites; crystal: InAs; cover: none)", "what_changes": "the face", "here": "(110)"}], "method": {"slab": "The slab has 9 atomic layers, and was built at the bulk's r²SCAN+rVV10 lattice constants. Its lowest layer is held, as is the underside's ending of H. The top's reconstruction and cover were chosen, and weren't tested against others. The dopant was relaxed from the lattice's sites. No other form, such as an interstitial, was searched for. For this record DFT relaxed all but the 24 held atoms of the slab's 120 (In₅₃ZnAs₅₄H₁₂), in a periodic cell of 12.90 by 12.17 Å at 90° (1.57 nm²) that is 32.5 Å high.", "dft": "Plane-wave PAW DFT in our DFT code, with a cutoff of 510 eV (around which the plane waves fade out), a 2×2 mesh of k-points shifted from Γ by 0.5 and 0.5 of a step, Gaussian smearing of 0.02 eV and a dipole correction. Structures were converged on r²SCAN+rVV10's own forces, to 0.03 eV/Å unless a doubt says otherwise, by our optimiser, in which a learned potential only chooses the next point. Each energy is then a single point with a search for lower electronic states, magnetic ones included. The values in HSE06-D3(BJ), rev-vdW-DF2 and RPBE are such single points on r²SCAN+rVV10's structures, and not those methods' own minima or saddles. RPBE has no dispersion term, so can put a state that dispersion binds, as it does a large adsorbed molecule, far too high.", "search": "Each slab was relaxed by DFT from the built lattice, with no search for rebuilt forms, so a lower form may exist."}, "known_errors": ["This sort of step missed our check against measurements. Against 6 measured segregation enthalpies on Si(001) and Ge(001), r²SCAN+rVV10 was off by 0.29 eV on average (53% of their mean size), and too low in 4. On the same structures the error was 0.30 eV (53%) in HSE06-D3(BJ), 0.26 eV (47%) in rev-vdW-DF2, 0.28 eV (51%) in RPBE. Of 9 differences over 0.3 eV between those cases, r²SCAN+rVV10 had the right sign in 8, and was off by 0.39 eV (72%) on average. The references are all one laboratory's, from growth that may not have reached equilibrium, and no compound was checked.", "On our structures, mostly of non-metals, VASP's single points repeated 133 of r²SCAN+rVV10's barriers to 0.008 eV on average (1% of their mean size), and 159 reaction energies to 0.012 eV (1%). A finer k-mesh moved such values by under 0.01 eV on average (under 1%), and by 0.17 eV at most.", "Segregation energies can depend more on the k-mesh than that average, where the dopant gives a carrier. A dopant can also give its carrier to the surface's own states, and its energy then needn't have levelled off by the deep reference's layer.", "Energies are electronic ones, extrapolated to no smearing, with no zero-point, thermal or entropy terms and no spin–orbit coupling. They hold for this slab and coverage, and the slab's size wasn't varied for this case."], "values": [{"quantity": "segregation energy to the top atomic layer", "definition": "The neutral slab's energy with the Zn atom there, less that with it in the sixth atomic layer, so it's negative where the shallower site is favoured. There is one Zn atom to 157 Å² of the face, so neither state is the dilute bulk's.", "eV": {"r²SCAN+rVV10": -0.06, "HSE06-D3(BJ)": -0.26, "rev-vdW-DF2": 0.15, "RPBE": 0.11}, "agreement": "The slab's 3 methods with dispersion disagree on the sign, and span 0.41 eV. RPBE, without dispersion, has the opposite sign to r²SCAN+rVV10."}, {"quantity": "segregation energy to the second atomic layer", "definition": "As for the value before, at this site.", "eV": {"r²SCAN+rVV10": 0.1, "HSE06-D3(BJ)": 0.09, "rev-vdW-DF2": 0.12, "RPBE": 0.12}, "agreement": "The slab's 3 methods with dispersion agree on the sign, and span 0.03 eV. RPBE, without dispersion, has the same sign as r²SCAN+rVV10."}, {"quantity": "segregation energy to the third atomic layer", "definition": "As for the value before, at this site.", "eV": {"r²SCAN+rVV10": 0.0, "HSE06-D3(BJ)": -0.01, "rev-vdW-DF2": 0.02, "RPBE": 0.03}, "agreement": "The slab's 3 methods with dispersion lie on both sides of zero, and span 0.03 eV."}, {"quantity": "segregation energy to the fourth atomic layer", "definition": "As for the value before, at this site.", "eV": {"r²SCAN+rVV10": -0.01, "HSE06-D3(BJ)": -0.01, "rev-vdW-DF2": 0.0, "RPBE": 0.01}, "agreement": "The slab's 3 methods with dispersion span 0.01 eV."}], "notes": ["HSE06-D3(BJ)'s values are less sure, since the program warned of the state “Zn in the second atomic layer”, the state “Zn in the third atomic layer”, the state “Zn in the fourth atomic layer” and the state “Zn in the sixth atomic layer” (gap may close).", "In HSE06-D3(BJ) the atoms' moments differ much from r²SCAN+rVV10's in the state “Zn in the sixth atomic layer”."], "states": {"about": "All of these are r²SCAN+rVV10's, unless a key names another method. An atom's number is its place in the cell, and a bonded neighbour is any atom within about 1.3 times the sum of the covalent radii, which at a saddle can be a mere contact. Atoms' moments are Hirshfeld's. A slab's gap and edges are those of the whole thin slab at its k-points, surface states and underside included, so they aren't the material's own. Those points omit Γ, so they can overstate even the slab's gap, and serve only to compare states. The dipole is the whole cell's, and is positive where its positive end is on top.", "each": [{"state": "Zn in the top atomic layer", "formula": "In₅₃ZnAs₅₄H₁₂", "forms_relaxed_by_dft": 1, "bonded_neighbours_Å": {"Zn8": "As4 2.38, As20 2.41, As5 2.51"}, "bader_charges_e": {"Zn8": 0.52}, "moments_muB": {"cell": 1.0, "As5": 0.63}, "gap_eV": {"r²SCAN+rVV10": 0.54, "HSE06-D3(BJ)": 0.89}, "band_edges_from_the_vacuum_eV": {"r²SCAN+rVV10": {"highest_filled": -5.23, "lowest_empty": -4.7}, "HSE06-D3(BJ)": {"highest_filled": -5.35, "lowest_empty": -4.46}}, "dipole_e_Å": 0.11, "positions_Å": "As4 2.19 4.30 24.91; As5 6.28 4.71 24.50; Zn8 3.98 5.62 24.08; As20 4.31 7.43 22.52"}, {"state": "Zn in the second atomic layer", "formula": "In₅₃ZnAs₅₄H₁₂", "forms_relaxed_by_dft": 1, "bonded_neighbours_Å": {"Zn16": "As4 2.47, As13 2.50, As14 2.50, As28 2.52"}, "bader_charges_e": {"Zn16": 0.56}, "moments_muB": {"cell": 0.58}, "gap_eV": {"r²SCAN+rVV10": 0.02, "HSE06-D3(BJ)": 0.09}, "dipole_e_Å": -0.11, "positions_Å": "As4 2.15 4.19 24.78; As13 0.14 1.56 22.41; As14 4.16 1.56 22.41; Zn16 2.15 3.03 22.60; As28 2.15 4.38 20.47"}, {"state": "Zn in the third atomic layer", "formula": "In₅₃ZnAs₅₄H₁₂", "forms_relaxed_by_dft": 1, "bonded_neighbours_Å": {"Zn32": "As44 2.46, As20 2.48, As29 2.48, As28 2.49"}, "bader_charges_e": {"Zn32": 0.59}, "gap_eV": {"r²SCAN+rVV10": 0.01, "HSE06-D3(BJ)": 0.08}, "dipole_e_Å": -0.01, "positions_Å": "As20 4.31 7.49 22.25; As28 2.28 4.56 20.33; As29 6.33 4.56 20.33; Zn32 4.31 5.99 20.28; As44 4.30 7.42 18.27"}, {"state": "Zn in the fourth atomic layer", "formula": "In₅₃ZnAs₅₄H₁₂", "forms_relaxed_by_dft": 1, "bonded_neighbours_Å": {"Zn40": "As28 2.46, As38 2.48, As37 2.48, As52 2.48"}, "bader_charges_e": {"Zn40": 0.6}, "gap_eV": {"r²SCAN+rVV10": 0.0, "HSE06-D3(BJ)": 0.07}, "dipole_e_Å": 0.06, "positions_Å": "As28 2.16 4.37 20.20; As37 0.13 1.53 18.13; As38 4.18 1.53 18.13; Zn40 2.16 2.96 18.17; As52 2.15 4.37 16.13"}, {"state": "Zn in the sixth atomic layer", "formula": "In₅₃ZnAs₅₄H₁₂", "forms_relaxed_by_dft": 1, "bonded_neighbours_Å": {"Zn64": "As52 2.47, As76 2.47, As62 2.48, As61 2.48"}, "bader_charges_e": {"Zn64": 0.6}, "gap_eV": {"r²SCAN+rVV10": 0.0, "HSE06-D3(BJ)": 0.08}, "dipole_e_Å": 0.2, "positions_Å": "As52 2.15 4.37 15.86; As61 0.13 1.52 13.85; As62 4.17 1.52 13.85; Zn64 2.15 2.95 13.83; As76 2.15 4.36 11.80"}]}, "run_times": ["r²SCAN+rVV10 relaxation in our DFT code, with the learned potential PET-MAD choosing the steps, 5 runs (120 atoms): 374 to 958 s each on 32 vCPUs (AMD EPYC, Intel Xeon).", "r²SCAN+rVV10 single point in our DFT code, with a search for lower electronic states, 5 runs (120 atoms): 248 to 764 s each on 32 vCPUs (AMD EPYC, Intel Xeon).", "rev-vdW-DF2 single point in our DFT code, with a search for lower electronic states, 5 runs (120 atoms): 142 to 462 s each on 32 vCPUs (AMD EPYC, Intel Xeon).", "RPBE single point in our DFT code, with a search for lower electronic states, 5 runs (120 atoms): 153 to 307 s each on 32 vCPUs (AMD EPYC, Intel Xeon).", "HSE06-D3(BJ) single point in our DFT code, with a search for lower electronic states, 5 runs (120 atoms): 42 to 46 s each on one H100."]}